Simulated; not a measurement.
{"formula": "CuFe2(AsO4)2(OH)2", "space_group": "P-1", "property": "magnetic ordering temperature, exchange couplings and magnons", "method": {"name": "r²SCAN+U (U = 3 eV on Cu and 2.5 eV on Fe) fit to collinear orders' energies, with a classical Monte Carlo", "program": "The DFT code and UppASD 6.0.2", "known_error": "On oxides and fluorides with a U it was mostly too low, and came within a quarter of the measured ordering temperature for 7 of 9 in our first test but only 1 of 11 in a second, where it gave 0.1 to 2 times the measured one, and it was far too high for a ferromagnetic iodide."}, "notes": ["These values belong to the calculated collinear order, which may well not be the real one, and another order would have others.", "The couplings are from the energies of collinear orders, with the relaxed crystal held. 37 runs were made, in cells of up to 34 atoms. The k-meshes have 24 to 60 points.", "Without a U, this fit gave KCuF₃ five times its measured temperature, so with spins on Cu its temperatures may be far too high.", "The model leaves out anisotropy, which can hold a collinear order against a small gain.", "The Curie–Weiss temperature is much rougher than an ordering temperature, and can have the wrong sign where couplings compete.", "A coupling's neighbours are the number of such pairs that an atom of its first site has, on average.", "With a U the couplings and magnons may still be too strong. Classical spins order too low, which can hide that in the temperature.", "The remaining notes are on the crystal's structure and ground state.", "In our tests on ten oxides and oxychlorides of divalent Cu, the gap in r²SCAN with a U missed measured ones by 0.4 eV on average, and was from 1.0 too narrow to 0.4 too wide.", "r²SCAN+U can choose the wrong magnetic order, or give one to a crystal that really has none.", "Where Cu is beyond divalent, the gap and the moments can be false: r²SCAN with a U gave both to LaCuO₃, whose films are paramagnetic metals (Wang et al., arXiv:2504.07369, 2025)."], "caution": "Some of these results are doubtful; see the notes after them.", "structure": {"cell": {"a": 5.134, "b": 5.291, "c": 7.56, "alpha": 102.61, "beta": 104.19, "gamma": 102.41}, "sites": [["Cu", "1a", 0, 0, 0], ["Fe", "2i", 0.2261, 0.5926, 0.224], ["H", "2i", 0.267, 0.3398, 0.8747], ["As", "2i", 0.3182, 0.7925, 0.6908], ["O", "2i", 0.0315, 0.7607, 0.7713], ["O", "2i", 0.123, 0.3343, 0.9382], ["O", "2i", 0.2088, 0.7897, 0.4629], ["O", "2i", 0.4396, 0.5264, 0.7138], ["O", "2i", 0.4429, 0.9143, 0.1709]], "relaxed_in": "r²SCAN+U (U = 3 eV on Cu and 2.5 eV on Fe)", "starting_structure": "a measured one from the Crystallography Open Database"}, "values": {"neel_temperature_K": 48, "mean_field_temperature_K": 86, "curie_weiss_temperature_K": -93, "model_keeps_the_order": false, "magnon_bandwidth_meV": null, "mean_spins_with_what_they_induce_μB": {"Cu": 1.0, "Fe": 5.0}, "chief_couplings": [{"pair": "Cu–Fe", "distance_Å": 3.03, "neighbours": 2, "spins": "parallel", "J_meV": 1.5}, {"pair": "Cu–Fe", "distance_Å": 3.25, "neighbours": 2, "spins": "opposed", "J_meV": -3.2}, {"pair": "Cu–Fe", "distance_Å": 4.95, "neighbours": 2, "spins": "opposed", "J_meV": 0.23}, {"pair": "Cu–Fe", "distance_Å": 5.85, "neighbours": 2, "spins": "opposed", "J_meV": 0.1}, {"pair": "Cu–Fe", "distance_Å": 5.9, "neighbours": 2, "spins": "parallel", "J_meV": -1.5}, {"pair": "Cu–Fe", "distance_Å": 6.27, "neighbours": 2, "spins": "opposed", "J_meV": -1.5}, {"pair": "Cu–Fe", "distance_Å": 7.44, "neighbours": 2, "spins": "parallel", "J_meV": -0.02}, {"pair": "Fe–Fe", "distance_Å": 3.4, "neighbours": 1, "spins": "opposed", "J_meV": -9.8}, {"pair": "Fe–Fe", "distance_Å": 4.85, "neighbours": 1, "spins": "opposed", "J_meV": -1.8}, {"pair": "Fe–Fe", "distance_Å": 4.97, "neighbours": 1, "spins": "opposed", "J_meV": -0.28}, {"pair": "Fe–Fe", "distance_Å": 5.01, "neighbours": 1, "spins": "parallel", "J_meV": -0.6}, {"pair": "Fe–Fe", "distance_Å": 5.13, "neighbours": 2, "spins": "parallel", "J_meV": 0.09}, {"pair": "Fe–Fe", "distance_Å": 5.29, "neighbours": 2, "spins": "opposed", "J_meV": -0.8}, {"pair": "Fe–Fe", "distance_Å": 5.41, "neighbours": 1, "spins": "opposed", "J_meV": -4.0}, {"pair": "Fe–Fe", "distance_Å": 6.07, "neighbours": 1, "spins": "parallel", "J_meV": -0.43}, {"pair": "Fe–Fe", "distance_Å": 6.53, "neighbours": 2, "spins": "opposed", "J_meV": -2.0}, {"pair": "Fe–Fe", "distance_Å": 6.53, "neighbours": 1, "spins": "parallel", "J_meV": -0.1}, {"pair": "Fe–Fe", "distance_Å": 6.62, "neighbours": 1, "spins": "parallel", "J_meV": -0.2}, {"pair": "Cu–Cu", "distance_Å": 5.29, "neighbours": 2, "spins": "opposed", "J_meV": 0.19}]}, "ground_state": {"method": "r²SCAN+U", "program": "dft", "energy_above_hull_meV_per_atom": 0, "magnetic_order": "antiferromagnetic"}, "notes_on_the_results": {"notes": ["They are fitted to E = −Σ J e·e over pairs of unit vectors, so a positive J favours parallel spins. There are 21 couplings, out to 7.4 Å, which take in those of longer bonds. Of the couplings, 2 are too small to tell from none, and taken as none. The fit has no separate term for 4 bonds within that reach. The fit misses the energies by 0.02 meV per spin, where those energies span 20 meV per spin.", "All of one atom's couplings add up to: Cu +8.33, Fe +24.8 meV. In such a sum each counts as positive where it favours this order. In the model, parallel spins lie 20 meV per spin above this order, with the structure held.", "Cooled in UppASD, the model ends in a spiral or canted state, 0.10 meV per spin below this order. That gain is 1.0% of the cooled state's energy. In that state the Fe–Fe pairs at 4.85 Å that are opposed in this order have a mean cosine of −0.32, and the Cu–Fe pairs at 5.90 Å that are parallel in this order have a mean cosine of 0.00.", "In a classical Monte Carlo (UppASD) the cooled state orders at 48 K, against 86 K in mean field. That state isn't the collinear order that was calculated, but is nearly level with it and has no net moment either, so its temperatures are taken for the crystal's.", "With the same couplings, quantum spins that all had one S would have mean-field and Curie–Weiss temperatures (S + 1)/S times as large as these classical ones. But the model's moments differ in size, and if the real spins do too, no such factor holds.", "The remaining notes are on the crystal's structure and ground state.", "Learned potentials relaxed some other structures of this formula and put them higher, and DFT didn't calculate them, so one may still be lower."]}, "run_times": {"this_property": ["r²SCAN+U single point, 37 runs (spin-polarised): from 13 s (17 atoms, 60 k-points) to 38 s (34 atoms, 30 k-points) on 16 vCPUs, summing to 12 min.", "UppASD, classical Heisenberg Monte Carlo temperature scan with the model's ground state (6 spins and 58 couplings per cell, supercells of some thousands of spins): 27 s on 16 vCPUs (AMD EPYC).", "Together these used 3.3 vCPU-hours."]}}